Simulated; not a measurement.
{"formula": "Rb3KNa2Bi2", "space_group": "P3m1", "property": "phonon spectrum", "method": {"name": "harmonic phonons by finite displacements in r²SCAN+rVV10", "program": "The DFT code for the forces and phonopy 4.13 for the interpolation, with our own scripts for the force constants and sums", "known_error": "In our tests of r²SCAN on insulators without moments, the highest optical frequency at Γ, without any longitudinal shift, was typically 1.3% from the measured one (91 crystals) and the entropy at 298 K 1.2% (62), with nine in ten within about 6 and 4%, but one soft polar mode was 30% too low."}, "notes": ["The force constants are from frozen waves at 4 distinct wavevectors, on a superlattice that is at least 11 Å across.", "The LO–TO splitting is from Born charges and ε∞ found by perturbation theory with r²SCAN.", "The optical frequencies at Γ are without the shift of the longitudinal modes.", "The sums over the modes are given whether or not the crystal survives to each temperature, and leave out anharmonicity and thermal expansion.", "An instability between the calculated wavevectors could be missed, as could a weak one to a uniform strain.", "The Debye temperature is that of a Debye spectrum with the same mean frequency, and can lie far from the usual one, which rests on the sound waves.", "The dispersion's lines are in the reciprocal axes of the conventional cell, and run from Γ up to the wave that doubles the primitive cell. A point with * is interpolated, which is least sure for the lowest branches, and can make a real mode imaginary. At ζ = 0 the longitudinal modes have their shift for that direction.", "The vibrations are calculated without spin–orbit coupling, which can shift them with such heavy atoms.", "The remaining notes are on the crystal's structure and ground state.", "Without spin–orbit coupling, the gap in r²SCAN+rVV10 of a compound of Pb, Bi or Po can be far wider than the real one, as it is in PbTe and Bi₂Te₃.", "With spin–orbit coupling a gap in r²SCAN+rVV10 is usually too narrow, so it needn't be nearer the real one than the gap without."], "values": {"has_imaginary_modes": false, "highest_frequency_cm-1": 151, "optical_frequencies_at_gamma_cm-1": [29, 29, 51, 56, 56, 68, 68, 69, 70, 74, 74, 88, 90, 90, 101, 103, 107, 141, 141, 141, 141], "highest_longitudinal_frequency_at_gamma_cm-1": 151, "frequencies_at_zone_boundary_cm-1": {"A": [18, 18, 19, 19, 34, 35, 59, 59, 65, 65, 74, 75, 75, 78, 90, 90, 90, 102, 102, 110, 141, 141, 141, 141], "M": [34, 39, 39, 46, 48, 50, 52, 57, 59, 63, 64, 70, 72, 75, 76, 86, 89, 99, 111, 119, 140, 142, 147, 150], "L": [36, 40, 40, 45, 49, 51, 54, 56, 59, 59, 64, 65, 70, 76, 83, 86, 88, 99, 112, 118, 140, 142, 147, 150]}, "dispersion_cm-1": {"(ζ, 0, 0)": {"ζ = 0": [0, 0, 0, 29, 29, 51, 55, 56, 68, 69, 70, 70, 74, 79, 88, 90, 93, 101, 103, 107, 141, 141, 141, 151], "ζ = 1/8*": [13, 13, 23, 32, 35, 45, 55, 58, 65, 68, 70, 72, 73, 76, 84, 89, 94, 103, 104, 108, 141, 141, 143, 151], "ζ = 1/4*": [24, 25, 37, 40, 43, 48, 53, 56, 59, 66, 68, 71, 72, 75, 80, 87, 92, 102, 107, 112, 140, 142, 146, 150], "ζ = 3/8*": [32, 35, 37, 46, 49, 52, 53, 56, 59, 61, 64, 70, 72, 75, 77, 86, 90, 100, 110, 118, 140, 142, 147, 150], "ζ = 1/2": [34, 39, 39, 46, 48, 50, 52, 57, 59, 63, 64, 70, 72, 75, 76, 86, 89, 99, 111, 119, 140, 142, 147, 150]}, "(ζ, ζ, 0)": {"ζ = 0": [0, 0, 0, 29, 29, 51, 55, 56, 68, 69, 70, 70, 74, 79, 88, 90, 93, 101, 103, 107, 141, 141, 141, 151], "ζ = 1/6*": [27, 30, 38, 42, 47, 49, 51, 55, 60, 65, 66, 70, 72, 74, 79, 88, 92, 100, 108, 114, 141, 142, 146, 150], "ζ = 1/4*": [36, 39, 41, 43, 50, 52, 53, 55, 60, 61, 65, 66, 69, 76, 79, 88, 90, 97, 110, 120, 142, 143, 146, 148], "ζ = 1/3*": [37, 43, 43, 45, 49, 49, 54, 58, 59, 59, 62, 63, 73, 77, 78, 89, 89, 95, 110, 122, 143, 144, 145, 147], "ζ = 1/2": [34, 39, 39, 46, 48, 50, 52, 57, 59, 63, 64, 70, 72, 75, 76, 86, 89, 99, 111, 119, 140, 142, 147, 150]}, "(0, 0, ζ)": {"ζ = 0": [0, 0, 0, 29, 29, 51, 55, 55, 68, 68, 69, 74, 74, 83, 88, 90, 90, 102, 103, 109, 141, 141, 141, 141], "ζ = 1/8*": [5, 5, 9, 28, 28, 50, 56, 56, 68, 68, 70, 74, 74, 82, 89, 90, 90, 102, 103, 109, 141, 141, 141, 141], "ζ = 1/4*": [10, 10, 18, 26, 26, 46, 57, 57, 67, 67, 71, 75, 75, 81, 89, 90, 90, 102, 103, 109, 141, 141, 141, 141], "ζ = 3/8*": [14, 14, 23, 23, 26, 41, 59, 59, 65, 65, 73, 75, 75, 79, 90, 90, 90, 102, 103, 110, 141, 141, 141, 141], "ζ = 1/2": [18, 18, 19, 19, 34, 35, 59, 59, 65, 65, 74, 75, 75, 78, 90, 90, 90, 102, 102, 110, 141, 141, 141, 141]}}, "density_of_states": {"bin_width_cm-1": 10, "percent_of_modes": [0, 1, 3, 10, 8, 15, 13, 11, 7, 5, 4, 5, 1, 0, 16, 0]}, "mean_frequency_cm-1": 80, "mean_frequency_by_element_cm-1": {"Rb": 64, "K": 89, "Na": 125, "Bi": 53}, "debye_temperature_of_the_mean_frequency_K": 153, "widest_gap_cm-1": 18, "branch_groups": [{"branches": 20, "range_cm-1": [0, 122], "kinetic_energy_percent": {"Rb": 44, "Bi": 30, "K": 14, "Na": 12}}, {"branches": 4, "range_cm-1": [140, 151], "kinetic_energy_percent": {"Na": 89}}], "zero_point_energy_meV_per_atom": 14.8, "vibrational_free_energy_meV_per_atom": {"50 K": 12, "100 K": 2, "200 K": -34, "298 K": -82, "600 K": -274, "1000 K": -589}, "vibrational_entropy_J_per_K_mol_atoms": {"50 K": 12.3, "100 K": 25.9, "200 K": 42.0, "298 K": 51.8, "600 K": 69.1, "1000 K": 81.8}, "isochoric_heat_capacity_J_per_K_mol_atoms": {"50 K": 16.4, "100 K": 22.0, "200 K": 24.1, "298 K": 24.6, "600 K": 24.9, "1000 K": 24.9}, "isochoric_specific_heat_at_298_K_J_per_g_K": 0.259, "mean_on_site_force_constant_N_per_m": {"Rb": 23, "K": 20, "Na": 22, "Bi": 40}, "rms_displacement_along_one_axis_at_298_K_Å": {"Rb": 0.179, "K": 0.189, "Na": 0.185, "Bi": 0.141}, "rms_displacement_along_one_axis_at_0_K_Å": {"Rb": 0.059, "K": 0.074, "Na": 0.081, "Bi": 0.042}, "rms_displacement_by_axis_at_298_K_Å": {"Rb": {"c": 0.164, "perpendicular to c": 0.186}, "K": {"c": 0.178, "perpendicular to c": 0.194}, "Na": {"c": 0.217, "perpendicular to c": 0.166}, "Bi": {"c": 0.152, "perpendicular to c": 0.136}}}, "structure": {"cell": {"a": 5.76, "c": 11.579}, "sites": [["Rb", "1a", 0, 0, 0], ["Rb", "1a", 0, 0, 0.3299], ["Rb", "1b", "1/3", "2/3", 0.503], ["K", "1b", "1/3", "2/3", 0.8302], ["Na", "1c", "2/3", "1/3", 0.1619], ["Na", "1c", "2/3", "1/3", 0.6754], ["Bi", "1a", 0, 0, 0.6708], ["Bi", "1b", "1/3", "2/3", 0.1628]], "relaxed_in": "r²SCAN+rVV10", "starting_structure": "a calculated one from the Open Quantum Materials Database"}, "ground_state": {"method": "r²SCAN+rVV10", "program": "dft", "energy_above_hull_meV_per_atom": 3, "magnetic_order": "none"}, "notes_on_the_results": {"notes": ["The zone's boundary is listed only where a wave doubles the cell. The softest mode there has 56% of its kinetic energy on Bi and 37% on Rb, and moves the atoms mostly perpendicular to c."]}, "run_times": {"this_property": ["r²SCAN+rVV10 single point (8 atoms, 256 k-points): 44 s on 4 vCPUs (Intel Xeon).", "r²SCAN+rVV10 single point, 56 runs: from 16 s (8 atoms, 256 k-points) to 1.8 min (16 atoms, 128 k-points) on 16 vCPUs (Intel Xeon), summing to 48 min.", "r²SCAN DFPT permittivity and Born charges with their ground state (8 atoms, 196 k-points, further k-points of its own for the field's response): 2.7 min on 16 vCPUs (Intel Xeon).", "phonopy, phonon spectrum and thermal properties from given force constants (8 atoms): 2 s on 4 vCPUs (AMD EPYC).", "phonopy, phonon density of states from given force constants (8 atoms): 2 s on 4 vCPUs (AMD EPYC).", "phonopy, phonon dispersion from given force constants (8 atoms): 1 s on 4 vCPUs (AMD EPYC).", "Together these used 14 vCPU-hours."]}}